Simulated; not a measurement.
{"property": "core-level binding energies and their shifts (XPS)", "surface": "bare amorphous InGaZnO₄", "species": "SiMe3(NMe2) ((dimethylamino)trimethylsilane), adsorbed whole. Its N is bonded to 1 Zn of the surface.", "structure_from": "r²SCAN+rVV10 in our DFT code relaxed it, after a search with a learned potential. It's the lowest structure found in which the adsorbate stays whole, and its reactions, which may lead lower, weren't searched for. In that functional it lies at -1.97 eV from the clean slab and the free adsorbate.", "series": ["Core levels after adsorption of trimethylsilyl compounds, Me3SiX, on bare amorphous InGaZnO₄, changing the group X"], "slab": "The slab was cut from a glass that the learned potential PET-MAD-S 1.6 quenched from the melt, and that r²SCAN+rVV10 relaxed to zero stress. Its lower part is held, and carries three split water molecules. That potential placed the water, and annealed the slab, and r²SCAN+rVV10 then chose among several forms. Here its cell has 51 O, 12 Zn, 12 In, 12 Ga, 21 H, Si, 5 C and N in all, on 1.16 nm², which makes 0.86 of the added species per nm². This is one patch of 1.2 nm² of one glass, whose sites differ from each other and from other patches'.", "definition": "A binding energy is the energy that takes one electron out of that atom's core shell, with the other electrons relaxed and the nuclei held, as in the main line of an X-ray photoelectron spectrum (XPS). It counts from the clean face's vacuum level, with the substrate's own lines held where they are on the clean face, as spectra are aligned in practice. A measured spectrum counts from the sample's Fermi level, and so lies several eV lower, so it's the distances between the lines here, the substrate's included, that compare with one. A shift is this line less the other, so that a positive one is a higher binding energy. Its initial-state part is the change in the depth of the shell's Kohn–Sham level without a hole, and its final-state part is the rest, which is negative where the hole is better screened. Satellites, multiplets and vibrations are left out.", "method": "Plane-wave PAW DFT in VASP 6.6.1, in r²SCAN, HSE06 and PBEsol, all on that one structure, with a cutoff of 450 eV, real-space projectors, Gaussian smearing of 0.05 eV, the Γ point, and the Coulomb kernel cut off across the vacuum. The PAW files are O, Zn, In_d, Ga_d, H, Si_GW, C and N_GW. Each energy is the difference of two self-consistent total energies, with and without the hole (ΔSCF). The hole is spherical and has no spin, and the rest of the core is frozen. The runs have no spin. The electron leaves the slab. Our own classical correction turns the thin slab, with a hole in every cell, into a thick solid with one hole. It treats the hole as a charge in a layered dielectric (after Komsa and Pasquarello, Phys. Rev. Lett. 110, 095505, 2013), whose permittivity is the slab's own answer to a field in r²SCAN. With a hole the bands' fillings are held, with few or no empty bands, so VASP's warnings of too few bands and of their order are expected. The energy is minimised until a step gains under 3 meV, or for at most 16 steps (twice, if those still gain over 30), in PBEsol from the ground state's orbitals, and then in each other functional from the last one's. That aims at the state which grows out of the ground state, though where the hole pulls an empty level down, electrons can drift into it. Charges are Bader's, from critic2, and count the hole's own. They're only a rough guide to a shift, since a hole makes its atom's basin swell, and the border between two atoms of one element moves easily. So a species' gain of Bader electrons overstates what the hole draws from the slab, most of all where its atom is bonded to the surface. A bond here is a distance within about 0.4 Å of the sum of two covalent radii.", "scale": "The calculation gives only differences, so each functional is made to match one measured line of each element, which no shift depends on: Si 2p3/2 at 107.1 eV in SiH4 gas (our estimate from the 107.3 eV that Ozaki et al., 2016 give for Si 2p, which we take for the doublet's centre); N 1s at 405.52 eV in NH3 gas (as given by Jana and Herbert, 2023); C 1s at 290.84 eV in CH4 gas (as given by Wang and Chong, 2025); Zn 2p3/2 at 1021.8 eV from the Fermi level in zinc (as given by the X-Ray Data Booklet), with HSE06 made to match r²SCAN on ZnMe2 gas instead; Ga 2p3/2 at 1116.4 eV from the Fermi level in gallium (as given by the X-Ray Data Booklet), with HSE06 made to match r²SCAN on GaMe3 gas instead; In 3d5/2 at 443.9 eV from the Fermi level in indium (as given by the X-Ray Data Booklet), with HSE06 made to match r²SCAN on InMe3 gas instead; O 1s at 539.9 eV in H2O gas (as given by Ozaki et al., 2016). ", "known_errors": "Our lab check was on OH, water and small molecules on oxides, half of them on TiO₂. r²SCAN missed 14 measured shifts between two lines of one element in one sample by 0.30 eV on average, or 11% of their mean size (HSE06 by 0.31 eV and PBEsol by 0.29 eV), and by 1.1 at most, and had the right sign in 14 of the 14 of 0.2 eV or more. It missed 4 distances between lines of unlike elements by 0.34 eV on average, or 0.16% (HSE06 by 0.26 eV and PBEsol by 0.53 eV), and by 0.5 at most. That met our own marks. It had no case like this one, with such a species on this sort of substrate, so these values' errors may be larger. The scale of Zn, Ga and In is set in a metallic crystal, and carries over to other materials less well. On such scales r²SCAN's binding energies of gases were off from measurements by -0.1 to +0.1 eV for Sn, -1.2 to -0.3 eV for Ti, -1.1 to -0.3 eV for Cr, +0.3 to +0.4 eV for Fe and +0.2 to +0.9 eV for Co (at most 0.3%), and no other element was tested. A distance between such a line and another element's has that error too, and shifts between like compounds should be surer. On the molecules by which we chose the PAW files, r²SCAN's shifts differed on average from those of all-electron PySCF, whose whole core relaxes, by 0.18 eV for Si (7%; 6 molecules; 0.11 eV in the final-state part alone), 0.04 eV for N (1%; 8 molecules; 0.02 eV in the final-state part alone), 0.05 eV for C (1%; 10 molecules; 0.03 eV in the final-state part alone), 0.14 eV for Zn (6%; 3 molecules; 0.29 eV in the final-state part alone), 0.04 eV for Ga (2%; 4 molecules; 0.29 eV in the final-state part alone), 0.04 eV for In (2%; 3 molecules; 0.08 eV in the final-state part alone) and 0.03 eV for O (2%; 8 molecules; 0.05 eV in the final-state part alone). In tests on a few insulators and semiconductors, a line moved by 0.03 eV on average and 0.16 at most with the holes twice as far apart, at the same coverage (21 holes, in PBEsol); by 0.03 eV on average and 0.10 at most with a thicker slab (9 holes, in PBEsol); by 0.01 eV on average and 0.08 at most with a finer k-mesh (15 holes, in PBEsol); by 0.03 eV on average and 0.13 at most with a cutoff of 600 eV and exact projectors (9 holes, in r²SCAN). Between our thin slabs of one compound, the distance of the substrate's own lines from each other varies by up to about 0.4 eV (0.7 in SrTiO₃). No shift of a surface species from a free molecule was checked against measurements, and such a one also has the error of the face's vacuum level. The lines are for this coverage, and include the field of the species in the other cells. In three PBEsol tests outside metals, a quarter of the coverage moved a line by 0.14 to 0.37 eV, or 14 to 27% of the species' change to the vacuum level. A line also depends on its structure: bonds 0.02 Å shorter moved one molecule's Hf 4f by 0.22 eV.", "substrate": {"about": "Its own lines are of a hole on one atom near the clean slab's middle, which is only 5 Å under its outermost atoms, moved by their initial-state shifts to the mean of that element's atoms there.", "binding_energy_eV": {"In 3d5/2": {"r²SCAN": 450.38, "HSE06": 450.5, "PBEsol": 450.19}, "Ga 2p3/2": {"r²SCAN": 1123.01, "HSE06": 1123.15, "PBEsol": 1122.76}, "Zn 2p3/2": {"r²SCAN": 1027.16, "HSE06": 1027.3, "PBEsol": 1027.0}, "O 1s": {"r²SCAN": 536.04, "HSE06": 536.05, "PBEsol": 536.09}}, "standard_deviation_of_those_atoms'_levels_in_r²SCAN_eV": {"In": 0.25, "Ga": 0.2, "Zn": 0.23, "O": 0.27}, "electronic_permittivity_in_the_slab's_middle_in_r²SCAN": 4.2, "change_of_the_vacuum_level_from_the_clean_face's_in_r²SCAN_eV": -1.21}, "lines": [{"line": "Si 2p3/2", "atom": "Si1", "which_is": "Si in SiMe3(NMe2), bonded to N and 3 C", "atoms_like_it_with_itself": 1, "bond_lengths_ang": {"N": [1.83], "C": [1.86, 1.86, 1.87]}, "height_over_the_clean_face's_outermost_heavy_atom_ang": 1.5, "binding_energy_eV": {"r²SCAN": 106.74, "HSE06": 106.81, "PBEsol": 106.65}, "shifts": [{"from": "free SiMe3(NMe2)'s Si bonded to N and 3 C", "eV": {"r²SCAN": 0.89, "HSE06": 0.93, "PBEsol": 0.79}, "initial-state_part_in_r²SCAN_eV": 1.88, "final-state_part_in_r²SCAN_eV": -0.99}], "in_r²SCAN": {"bader_charge_without_and_with_the_hole_e": [2.84, 2.0], "species'_gain_of_bader_electrons_with_the_hole": 0.12, "correction_for_the_hole's_images_already_included_eV": 3.11}}, {"line": "N 1s", "atom": "N2", "which_is": "N in SiMe3(NMe2), bonded to 2 C and Si, and to Zn of the surface", "atoms_like_it_with_itself": 1, "bond_lengths_ang": {"C": [1.48, 1.49], "Si": [1.83], "surface Zn": [2.07]}, "height_over_the_clean_face's_outermost_heavy_atom_ang": 0.6, "binding_energy_eV": {"r²SCAN": 405.34, "HSE06": 405.44, "PBEsol": 405.4}, "shifts": [{"from": "free SiMe3(NMe2)'s N bonded to 2 C and Si", "eV": {"r²SCAN": 1.6, "HSE06": 1.68, "PBEsol": 1.51}, "initial-state_part_in_r²SCAN_eV": 3.05, "final-state_part_in_r²SCAN_eV": -1.45}], "in_r²SCAN": {"bader_charge_without_and_with_the_hole_e": [-1.46, -1.3], "species'_gain_of_bader_electrons_with_the_hole": 0.21, "correction_for_the_hole's_images_already_included_eV": 2.99}}, {"line": "C 1s", "atom": "C3", "which_is": "C in SiMe3(NMe2), bonded to 3 H and N", "atoms_like_it_with_itself": 2, "bond_lengths_ang": {"H": [1.09, 1.1, 1.1], "N": [1.49]}, "height_over_the_clean_face's_outermost_heavy_atom_ang": 0.8, "binding_energy_eV": {"r²SCAN": 291.55, "HSE06": 291.63, "PBEsol": 291.41}, "shifts": [{"from": "free SiMe3(NMe2)'s C bonded to 3 H and N", "eV": {"r²SCAN": 0.39, "HSE06": 0.46, "PBEsol": 0.26}, "initial-state_part_in_r²SCAN_eV": 1.68, "final-state_part_in_r²SCAN_eV": -1.29}], "in_r²SCAN": {"bader_charge_without_and_with_the_hole_e": [0.3, -0.81], "species'_gain_of_bader_electrons_with_the_hole": 0.14, "correction_for_the_hole's_images_already_included_eV": 2.99}}, {"line": "C 1s", "atom": "C4", "which_is": "C in SiMe3(NMe2), bonded to 3 H and Si", "atoms_like_it_with_itself": 3, "bond_lengths_ang": {"H": [1.09, 1.09, 1.09], "Si": [1.86]}, "height_over_the_clean_face's_outermost_heavy_atom_ang": 1.1, "binding_energy_eV": {"r²SCAN": 290.02, "HSE06": 290.09, "PBEsol": 289.98}, "shifts": [{"from": "free SiMe3(NMe2)'s C bonded to 3 H and Si", "eV": {"r²SCAN": 0.35, "HSE06": 0.4, "PBEsol": 0.24}, "initial-state_part_in_r²SCAN_eV": 1.36, "final-state_part_in_r²SCAN_eV": -1.01}], "in_r²SCAN": {"bader_charge_without_and_with_the_hole_e": [-0.8, -1.43], "species'_gain_of_bader_electrons_with_the_hole": 0.09, "range_of_the_like_atoms'_initial-state_shifts_from_this_one_eV": [-0.03, 0.25], "correction_for_the_hole's_images_already_included_eV": 3.08}}, {"line": "Zn 2p3/2", "atom": "Zn5", "which_is": "surface Zn bonded to 3 O, and to N of the species", "atoms_like_it_with_itself": 1, "bond_lengths_ang": {"O": [1.92, 1.97, 2.07], "species N": [2.07]}, "height_over_the_clean_face's_outermost_heavy_atom_ang": -1.5, "binding_energy_eV": {"r²SCAN": 1027.35, "HSE06": 1027.48, "PBEsol": 1027.19}, "shifts": [{"from": "the substrate's own line", "eV": {"r²SCAN": 0.19, "HSE06": 0.18, "PBEsol": 0.19}, "initial-state_part_in_r²SCAN_eV": 0.19, "final-state_part_in_r²SCAN_eV": 0.0}], "in_r²SCAN": {"bader_charge_without_and_with_the_hole_e": [1.27, 1.84], "correction_for_the_hole's_images_already_included_eV": 2.73}}], "agreement_of_the_functionals": {"shifts_whose_sign_they_agree_on": 5, "shifts_whose_sign_they_disagree_on": 0, "their_mean_span": "0.14 eV, or 20% of the shifts' mean size"}, "clean_face's_top_atoms'_binding_energies_in_r²SCAN_eV": ["Zn bonded to 3 O, 3.0 Å deep: 1027.48", "Zn bonded to 3 O, 1.9 Å deep: 1028.13"], "structure": {"about": "In Å, with z along the outward normal. The atoms with lines are numbered, and the rest of the species and the slab's nearest atoms follow.", "cell_ang": [[10.829, 0.0, 0.0], [0.318, 10.751, 0.0], [0.0, 0.0, 26.0]], "atoms": ["Si1 0.00 0.00 0.00", "N2 1.37 -0.83 -0.88", "C3 2.65 -0.11 -0.67", "C4 -1.58 -0.92 -0.32", "Zn5 1.06 -0.76 -2.93", "C -0.14 1.75 -0.61", "H -0.75 1.78 -1.52", "H -0.67 2.35 0.13", "H 0.83 2.22 -0.80", "H -2.34 -0.57 0.39", "H -1.50 -2.01 -0.22", "H -1.95 -0.69 -1.33", "C 0.41 -0.02 1.82", "H 0.47 -1.02 2.24", "H -0.39 0.50 2.35", "H 1.34 0.51 2.05", "C 1.54 -2.22 -0.38", "H 2.58 0.92 -1.03", "H 3.44 -0.62 -1.23", "H 2.93 -0.11 0.38", "H 0.64 -2.81 -0.57", "H 1.78 -2.22 0.69", "H 2.38 -2.69 -0.89", "O 1.40 1.06 -3.46", "O -0.78 -1.01 -3.57", "O 2.36 -2.02 -3.91", "O -7.49 2.95 -1.47", "O -0.89 -3.81 -1.84", "O -1.44 2.00 -3.87", "Zn -7.18 7.17 -3.04", "O -8.36 5.95 -2.34", "Ga 0.30 2.49 -3.81", "Zn -6.44 -1.24 -3.81", "O 0.88 4.05 -2.99", "Ga -1.24 -2.75 -3.30", "O -6.60 0.61 -3.79", "Ga 0.29 -4.85 -2.75", "In -6.01 2.21 -2.62", "Ga 1.88 -2.38 -5.69", "Ga -8.06 4.15 -2.67", "In 2.65 1.10 -5.18", "O -5.47 7.84 -3.14", "O 0.07 -3.82 -4.27", "O -4.06 2.43 -2.37", "O 2.00 -0.61 -6.29", "In -1.56 0.27 -5.12", "Ga -3.28 2.39 -3.97"]}, "run_times": ["the ground state of a slab in VASP, in PBEsol and then r²SCAN and then HSE06, with its answer to a field (115 atoms): 1,966 s on 16 vCPUs (Intel Xeon).", "a core hole of a slab in VASP, in PBEsol and then r²SCAN and then HSE06, 5 runs (115 atoms): 922 to 1,412 s each on 16 vCPUs (AMD EPYC, Intel Xeon)."]}